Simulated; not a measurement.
{"formula": "Sm2(CN2)3", "space_group": "C2/m", "property": "lattice thermal conductivity", "of": {"temperature_K": 600}, "method": {"name": "the phonons' Boltzmann equation with three-phonon, four-phonon and isotope scattering, and wave-like tunnelling between branches, on forces from r²SCAN", "program": "Our DFT code, and phono3py 4.13, with our own scripts for the force constants, the four-phonon rates and the isotopes' scattering", "known_error": "In our test of r²SCAN near 300 K on 7 crystals with such strongly damped phonons, it was typically a factor of 1.4 from the measured value, and mostly too low. Our first tests had four-phonon rates from the quartic constants alone. With this record's method, on r²SCAN's or r²SCAN+rVV10's forces from our DFT code, 68 crystals' conductivities near 300 K lay a median of 12% above their measured values, and missed them by a factor of 1.3 on average. Most of those have no molecular ion."}, "notes": ["The crystal is taken as perfectly ordered, and any mixing of its elements on one kind of site, as in a solid solution, would usually lower the conductivity, and greatly if their masses differ widely.", "The conductivity is a mean over directions, for the perfect lattice as it is at 0 K, whether or not that survives to this temperature.", "The force constants were fitted to the forces in 128 randomly displaced supercells, with Born charges found by perturbation theory in our DFT code with r²SCAN.", "The strongest bonds set the cubic forces' share, which says little of a loosely held atom.", "The carriers' medians are weighted by the heat that each mode carries, and that of the free path needn't be the product of the other two. These medians follow whichever modes still carry the heat, so more scattering can raise them.", "The carriers' speed along a direction is only its part that way, and the figures that name no direction are of the mean.", "Branches are counted from the lowest at each wavevector.", "The phonons' mesh has 858 wavevectors, and a listed mode's share of the heat is that of all its equivalent wavevectors together. The modes nearest Γ also stand for the longer waves that the mesh misses, so their shares, and those of the lowest frequencies, depend on the mesh.", "Tunnelling between branches is in the conductivity, and is left out of the shares of the heat and of the medians.", "The 4f levels of Sm, which scatter phonons and hold heat in a real crystal, are left out.", "Wavevectors q are in the reciprocal axes of the conventional cell.", "Our tests of these vibrations against measurement had no crystal with a partly filled 4f shell in the core.", "The remaining notes are on the crystal's structure and ground state.", "Sm is calculated as trivalent, with its 4f electrons held in the core, so their moment and levels are left out. Its PAW file is pslibrary's, regenerated with an added f projector that was set by agreement with VASP.", "Sm's empty 4f level may really lie below the conduction band, and narrow the gap.", "The gap in r²SCAN is usually too narrow, unless a real 4f level lies inside it."], "caution": "Some of these results are doubtful; see the notes after them.", "values": {"conductivity_W_per_m_K": 4.3, "conductivity_by_axis_W_per_m_K": {"a": 3.0, "b": 3.6, "c": 6.2}, "isotopically_pure_conductivity_W_per_m_K": 4.4, "conductivity_in_100_nm_grains_W_per_m_K": 3.5, "conductivity_by_axis_within_one_100_nm_grain_W_per_m_K": {"a": 2.4, "b": 2.8, "c": 5.2}, "frequency_below_which_heat_is_carried_in_100_nm_grains_cm-1": {"50%": 78, "90%": 245}, "percent_of_heat_by_the_lowest_three_branches_in_100_nm_grains": 62, "lattice_thermal_diffusivity_mm2_per_s": 1.7, "isochoric_heat_capacity_MJ_per_m3_K": 2.51, "heat_carriers": {"median_free_path_nm": 16, "median_speed_km_per_s": 2.8, "median_lifetime_ps": 5.2, "percent_of_heat_capacity_that_carries_half_the_heat": 1.5}, "heat_carriers_along_the_best_direction": {"median_speed_km_per_s": 2.6, "median_lifetime_ps": 4.5, "percent_of_heat_capacity_that_carries_half_the_heat": 0.85}, "heat_carriers_along_the_worst_direction": {"median_speed_km_per_s": 1.9, "median_lifetime_ps": 6.0, "percent_of_heat_capacity_that_carries_half_the_heat": 0.73}, "frequency_below_which_heat_is_carried_cm-1": {"50%": 67, "90%": 179}, "percent_of_heat_by_frequency_cm-1": {"0 to 50": 31, "50 to 100": 42, "100 to 150": 13, "150 to 200": 4, "200 to 250": 2, "250 to 300": 3, "over 300": 5}, "percent_of_heat_by_branch": {"1": 23, "2": 28, "3": 18, "4": 7, "5": 7, "6": 3, "7 to 33": 13}, "modes_that_carry_the_most_heat": [{"branch": 3, "at": "q = (0, 1/13, 1/11)", "equivalent_wavevectors": 4, "frequency_cm-1": 55, "speed_km_per_s": 7.4, "lifetime_ps": 7.6, "percent_of_heat": 2.1}, {"branch": 3, "at": "q = (0, 1/13, 0)", "equivalent_wavevectors": 2, "frequency_cm-1": 34, "speed_km_per_s": 5.0, "lifetime_ps": 21, "percent_of_heat": 1.6}, {"branch": 3, "at": "q = (1/3, 1/13, 0)", "equivalent_wavevectors": 4, "frequency_cm-1": 53, "speed_km_per_s": 5.1, "lifetime_ps": 11, "percent_of_heat": 1.6}, {"branch": 2, "at": "q = (0, 1/13, 1/11)", "equivalent_wavevectors": 4, "frequency_cm-1": 31, "speed_km_per_s": 3.6, "lifetime_ps": 23, "percent_of_heat": 1.5}, {"branch": 3, "at": "q = (0, 0, 1/11)", "equivalent_wavevectors": 2, "frequency_cm-1": 50, "speed_km_per_s": 8.5, "lifetime_ps": 7.9, "percent_of_heat": 1.4}, {"branch": 2, "at": "q = (0, 1/13, 0)", "equivalent_wavevectors": 2, "frequency_cm-1": 19, "speed_km_per_s": 2.8, "lifetime_ps": 54, "percent_of_heat": 1.3}, {"branch": 2, "at": "q = (1/3, 1/13, −1/11)", "equivalent_wavevectors": 4, "frequency_cm-1": 40, "speed_km_per_s": 4.1, "lifetime_ps": 15, "percent_of_heat": 1.3}, {"branch": 1, "at": "q = (0, 1/13, 0)", "equivalent_wavevectors": 2, "frequency_cm-1": 14, "speed_km_per_s": 2.1, "lifetime_ps": 87, "percent_of_heat": 1.2}], "heat_capacity_weighted_anharmonic_linewidth_percent_of_frequency": 5.3, "that_linewidth_without_four_phonon_scattering_percent": 2.3, "cubic_forces_at_classical_thermal_displacements_percent_of_harmonic": 21, "four_phonon_percent_of_heat_carrying_phonons_scattering": 14, "tunnelling_percent_of_conductivity": 11}, "structure": {"cell": {"a": 14.609, "b": 3.891, "c": 5.284, "beta": 96.07}, "sites": [["Sm", "4i", 0.1345, 0, 0.5722], ["C", "2a", 0, 0, 0], ["C", "4i", 0.3281, 0, 0.9048], ["N", "4i", 0.0114, 0, 0.2327], ["N", "4i", 0.3104, 0, 0.67], ["N", "4i", 0.3426, 0, 0.1345]], "relaxed_in": "r²SCAN", "starting_structure": "a calculated one from the Materials Project"}, "ground_state": {"method": "r²SCAN", "program": "our DFT code", "energy_above_hull_meV_per_atom": 0, "magnetic_order_without_4f_moments": "none"}, "notes_on_the_results": {"notes": ["The isotopes' scattering is by Tamura's formula, with each atom's density of modes from our own sum over 30,303 wavevectors, in place of phono3py's widths.", "The four-phonon rates are our own sum of the golden rule. Beside the quartic constants, their amplitude has the cubic ones in second order, which cancel much of the quartic term where stiff bonds swing. Here four-phonon scattering still gives much of the mean linewidth. Small errors in the fitted constants can spoil that cancellation, so the linewidth may be too high, and the conductivity too low.", "Resonances, which the three-phonon rates already count, are subtracted from the four-phonon ones, and a rate that then falls below zero is set to zero.", "The conductivity along a may not be converged, since the mesh of phonons has no more wavevectors along a than the coarser one that checks it.", "The conductivity would be 17% higher without four-phonon scattering, and 1% lower in the relaxation-time approximation.", "Our own correction for the longest sound waves, which phono3py's mesh samples poorly, gives 9% of the conductivity.", "The grains' walls are taken to scatter every phonon. The conductivity in grains includes 0.46 W/(m K) of tunnelling, which was calculated again with the walls' scattering added to the modes' widths. The values by axis within one grain include tunnelling.", "Tunnelling isn't calculated again for the mean values without four-phonon scattering and with one isotope of each element, but is held at 0.46 W/(m K).", "By the fitted force constants, the lowest optical mode at Γ is 83 cm⁻¹, moving the atoms mostly along b, with 91% of its kinetic energy on Sm; and the lowest mode of the waves that double the cell, at the zone-boundary point q = (1, 0, 0), is 46 cm⁻¹, moving the atoms mostly along c, with 73% of its kinetic energy on Sm and 20% on N. A mode can be low because its atoms are heavy, so these shares needn't show which atom is held most loosely.", "At 600 K its phonons are strongly damped. Heat then also shifts their frequencies, which is left out, and can change the value by a third or more.", "A separate calculation of its harmonic spectrum, by frozen waves, found no imaginary mode at its own wavevectors.", "The remaining notes are on the crystal's structure and ground state.", "Learned potentials relaxed some other structures of this formula and put them higher, and DFT didn't calculate them, so one may still be lower."]}, "run_times": {"this_property": ["Drawing of randomly displaced supercells: 2 s on 4 vCPUs (AMD EPYC).", "Our DFT code, r²SCAN single point, 78 runs: from 6 s (33 atoms, 6 k-points) to 49 s (33 atoms, 12 k-points) on 4 vCPUs, summing to 16 min.", "Our DFT code, r²SCAN single point, 54 runs: from 6 s to 14 s (both of those: 55 atoms, 2×2×2 k-mesh) on 16 vCPUs, summing to 9.0 min.", "Our DFT code, r²SCAN DFPT permittivity and Born charges with their ground state (11 atoms, 135 k-points, 240-point k-mesh for the field's response in a reduced basis, 1,280-point k-mesh for the sum of the electric susceptibility): 2.1 min on 16 vCPUs (AMD EPYC).", "phono3py and our own script, phonon Boltzmann transport with three-phonon scattering and randomly sampled four-phonon processes, after a fit of force constants to given forces (11 atoms, 858 three-phonon q-points): 35 min on 16 vCPUs (Intel Xeon).", "Together these used 13 vCPU-hours."]}}